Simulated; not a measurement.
{"series": "Core levels of the products of the adsorption of the disubstituted silanes, SiH2X2, on bare NiSi(010), in the setting Pnma, whose b is the shortest axis", "what_changes": "the group X", "about": "These values are gathered from the members' own records, and the series may have further members that aren't given here. A pair of members is compared in the methods that have both. The methods disagree on it if two put it in opposite orders, each by more than any stated margin, and it's otherwise too close to tell if one is within that margin. Signs are counted likewise. A percentage is null where the mean size is within the margin. Agreement between methods doesn't show that they're right.", "quantities": [{"quantity": "Si 2p3/2 binding energy from the Fermi level, in eV", "methods_and_checks": ["Plane-wave PAW DFT in VASP 6.6.1, as the difference of total energies with and without a core hole, corrected on a surface for the hole's periodic images. Each functional takes the same structure, which r²SCAN+rVV10 in our DFT code relaxed, mostly from a learned potential's proposal. Each element's binding energies are tied to one measured line, so the functionals' agreement on their size shows little, and it's their changes between members that test them. The runs have a frozen core, and on our test molecules r²SCAN's 2p shifts of Al, Si, P and S were on average 6 to 7% larger than all-electron PySCF's, by up to 0.6 eV, and some metals' were off by as large a share or more. A small shift whose initial- and final-state parts nearly cancel can be off by a larger one. A member with unlike atoms of an element gives the sort that its note names. Unless the quantity names an element, that atom can be of another element from one member to the next, as the one that binds comes first. Outside metals each face has its own zero, its vacuum level, so a change of binding energy between faces includes that of their potentials, and spectra wouldn't show it as it stands. Members can differ in their site and coverage, and their own records have the known errors."], "members": [{"member": "SiH2Cl2", "note": "2p3/2 of Si in ClH2Si, bonded to 2 H and Cl, and to Si of the surface; its sort is unchecked against measurements", "r²SCAN": 100.69, "RPBE": 100.67, "PBEsol": 100.66}, {"member": "SiH2I2", "note": "2p3/2 of Si in SiH2, bonded to 2 H, and to 2 Si of the surface; its sort is unchecked against measurements", "r²SCAN": 99.58, "RPBE": 99.63, "PBEsol": 99.69}], "agreement": {"margin": 0.1, "all methods": {"on_each_member's_sign": {"agree": 2, "disagree": 0}, "on_each_pair's_order": {"agree": 1, "disagree": 0}}, "RPBE against r²SCAN": {"on_each_member's_sign": {"agree": 2, "disagree": 0}, "on_each_pair's_order": {"agree": 1, "disagree": 0}, "mean_difference": 0.015, "mean_absolute_difference_as_percent_of_the_mean_size": 0.0, "mean_absolute_difference_in_changes_between_members_as_percent_of_their_mean_size": 6.3}, "PBEsol against r²SCAN": {"on_each_member's_sign": {"agree": 2, "disagree": 0}, "on_each_pair's_order": {"agree": 1, "disagree": 0}, "mean_difference": 0.04, "mean_absolute_difference_as_percent_of_the_mean_size": 0.1, "mean_absolute_difference_in_changes_between_members_as_percent_of_their_mean_size": 12.6}}}, {"quantity": "shift of the named atom's line from the free molecule's, in eV", "methods_and_checks": ["Plane-wave PAW DFT in VASP 6.6.1, as the difference of total energies with and without a core hole, corrected on a surface for the hole's periodic images. Each functional takes the same structure, which r²SCAN+rVV10 in our DFT code relaxed, mostly from a learned potential's proposal. Each element's binding energies are tied to one measured line, so the functionals' agreement on their size shows little, and it's their changes between members that test them. The runs have a frozen core, and on our test molecules r²SCAN's 2p shifts of Al, Si, P and S were on average 6 to 7% larger than all-electron PySCF's, by up to 0.6 eV, and some metals' were off by as large a share or more. A small shift whose initial- and final-state parts nearly cancel can be off by a larger one. A member with unlike atoms of an element gives the sort that its note names. Unless the quantity names an element, that atom can be of another element from one member to the next, as the one that binds comes first. Outside metals each face has its own zero, its vacuum level, so a change of binding energy between faces includes that of their potentials, and spectra wouldn't show it as it stands. Members can differ in their site and coverage, and their own records have the known errors."], "members": [{"member": "SiH2Cl2", "note": "2p3/2 of Si in ClH2Si, bonded to 2 H and Cl, and to Si of the surface; counted from free SiH2Cl2's Si bonded to 2 H and 2 Cl; its sort is unchecked against measurements", "r²SCAN": -3.43, "RPBE": -3.48, "PBEsol": -3.34}, {"member": "SiH2I2", "note": "2p3/2 of Si in SiH2, bonded to 2 H, and to 2 Si of the surface; counted from free SiH2I2's Si bonded to 2 H and 2 I; its sort is unchecked against measurements", "r²SCAN": -3.72, "RPBE": -3.67, "PBEsol": -3.55}], "agreement": {"margin": 0.1, "all methods": {"on_each_member's_sign": {"agree": 2, "disagree": 0}, "on_each_pair's_order": {"agree": 1, "disagree": 0}}, "RPBE against r²SCAN": {"on_each_member's_sign": {"agree": 2, "disagree": 0}, "on_each_pair's_order": {"agree": 1, "disagree": 0}, "mean_difference": 0.0, "mean_absolute_difference_as_percent_of_the_mean_size": 1.4, "mean_absolute_difference_in_changes_between_members_as_percent_of_their_mean_size": 34.5}, "PBEsol against r²SCAN": {"on_each_member's_sign": {"agree": 2, "disagree": 0}, "on_each_pair's_order": {"agree": 1, "disagree": 0}, "mean_difference": 0.13, "mean_absolute_difference_as_percent_of_the_mean_size": 3.6, "mean_absolute_difference_in_changes_between_members_as_percent_of_their_mean_size": 27.6}}}, {"quantity": "shift from the substrate's own line, of a surface atom that the species has changed, in eV", "methods_and_checks": ["Plane-wave PAW DFT in VASP 6.6.1, as the difference of total energies with and without a core hole, corrected on a surface for the hole's periodic images. Each functional takes the same structure, which r²SCAN+rVV10 in our DFT code relaxed, mostly from a learned potential's proposal. Each element's binding energies are tied to one measured line, so the functionals' agreement on their size shows little, and it's their changes between members that test them. The runs have a frozen core, and on our test molecules r²SCAN's 2p shifts of Al, Si, P and S were on average 6 to 7% larger than all-electron PySCF's, by up to 0.6 eV, and some metals' were off by as large a share or more. A small shift whose initial- and final-state parts nearly cancel can be off by a larger one. A member with unlike atoms of an element gives the sort that its note names. Unless the quantity names an element, that atom can be of another element from one member to the next, as the one that binds comes first. Outside metals each face has its own zero, its vacuum level, so a change of binding energy between faces includes that of their potentials, and spectra wouldn't show it as it stands. Members can differ in their site and coverage, and their own records have the known errors."], "members": [{"member": "SiH2Cl2", "note": "2p3/2 of surface Ni bonded to 4 Si, and to Cl of the species; its sort is unchecked against measurements", "r²SCAN": -0.93, "RPBE": -0.91, "PBEsol": -0.89}, {"member": "SiH2I2", "note": "2p3/2 of surface Ni bonded to 4 Si, and to I of the species; its sort is unchecked against measurements", "r²SCAN": -0.83, "RPBE": -0.8, "PBEsol": -0.8}], "agreement": {"margin": 0.1, "all methods": {"on_each_member's_sign": {"agree": 2, "disagree": 0}, "on_each_pair's_order": {"agree": 0, "disagree": 0, "too_close_to_tell": 1}}, "RPBE against r²SCAN": {"on_each_member's_sign": {"agree": 2, "disagree": 0}, "on_each_pair's_order": {"agree": 0, "disagree": 0, "too_close_to_tell": 1}, "mean_difference": 0.025, "mean_absolute_difference_as_percent_of_the_mean_size": 2.8, "mean_absolute_difference_in_changes_between_members_as_percent_of_their_mean_size": 10.0}, "PBEsol against r²SCAN": {"on_each_member's_sign": {"agree": 2, "disagree": 0}, "on_each_pair's_order": {"agree": 0, "disagree": 0, "too_close_to_tell": 1}, "mean_difference": 0.035, "mean_absolute_difference_as_percent_of_the_mean_size": 4.0, "mean_absolute_difference_in_changes_between_members_as_percent_of_their_mean_size": 10.0}}}]}